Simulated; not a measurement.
{"formula": "Fe2(SeO4)3", "space_group": "R-3", "property": "band gap and magnetic moments under pressure", "method": {"name": "r²SCAN+U (U = 2.5 eV on Fe), from cells of slightly less and more volume with the shape and atoms relaxed, at 0 K", "program": "dft", "known_error": "In our tests of r²SCAN on nine mostly stiff crystals without moments, the gap's dE/d ln V was on average 1.0 eV from the measured one and its dE/dP 7 meV per GPa, though a soft crystal's error per GPa can be many times that, and those tests say nothing of a magnet's slopes."}, "notes": ["The remaining notes are on the crystal's structure and ground state.", "In our tests on oxides, the gap in r²SCAN with a U missed measured ones by 0.5 eV on average, and was about as often too wide as too narrow.", "r²SCAN+U can choose the wrong magnetic order, or give one to a crystal that really has none."], "caution": "Some of these results are doubtful; see the notes after them.", "structure": {"cell": {"a": 8.526, "c": 23.195}, "sites": [["Fe", "6c", 0, 0, 0.1434], ["Fe", "6c", 0, 0, 0.35], ["Se", "18f", 0.0033, 0.2891, 0.7488], ["O", "18f", 0.0138, 0.8092, 0.1888], ["O", "18f", 0.0421, 0.2004, 0.0884], ["O", "18f", 0.0941, 0.2244, 0.3977], ["O", "18f", 0.0976, 0.2209, 0.7003]], "relaxed_in": "r²SCAN+U (U = 2.5 eV on Fe)", "starting_structure": "a guess, made by putting other elements into another crystal's structure, and relaxing or resizing it with learned potentials"}, "values": {"gap_slope_with_pressure_meV_per_GPa": null, "gap_slope_with_log_volume_eV": null, "least_direct_gap_slope_with_log_volume_eV": -1.35, "log_moment_slope_with_log_volume": -0.02, "hydrostatic_bulk_modulus_GPa": 46.7}, "ground_state": {"method": "r²SCAN+U", "program": "dft", "energy_above_hull_meV_per_atom": 0, "band_gap_eV": 2.83, "magnetic_order": "ferrimagnetic"}, "notes_on_the_results": {"notes": ["With 2% less and more volume (steps of 0.02 in ln V), and the shape and atoms relaxed, in the same magnetic order, the pressure changes by +0.97 and −0.90 GPa, which is a bulk modulus of 46.7 GPa. Each 1% of volume changes a by 0.34% and c by 0.31%.", "The r²SCAN+U gap changes by +21 meV when squeezed and by −38 meV when stretched. Those make no single slope. The squeezed side alone gives a dE/d ln V of −1.05 eV and the stretched side −1.91, and neither counts as a result.", "The least direct gap changes by +24 meV when squeezed and by −30 meV when stretched, so its dE/d ln V is −1.35 eV and its dE/dP is 28.9 meV per GPa.", "The integral of the spin density's size, which is 0.57 μB per atom, changes by +0.03% when squeezed and by −0.03% when stretched, so d ln m/d ln V is −0.02.", "The remaining notes are on the crystal's structure and ground state.", "Its opposed Fe moments are equal, as in an antiferromagnet, and it counts as ferrimagnetic only because no symmetry relates their sites."]}, "run_times": {"this_property": ["r²SCAN+U relaxation in a fixed cell, 5 runs (34 atoms, 98 k-points, spin-polarised): from 47 s (6 steps) to 99 s (5 steps) on 16 vCPUs, summing to 5.7 min.", "r²SCAN+U single point with band energies, 3 runs (34 atoms, 98 k-points, spin-polarised): from 34 s (bands at 34 k-points) to 63 s (bands at 33 k-points) on 16 vCPUs (Intel Xeon), summing to 2.5 min.", "Together these used 2.2 vCPU-hours."]}}